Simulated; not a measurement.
{"formula": "Ba8PdO2", "space_group": "C2/m", "property": "Bader charges", "method": {"name": "r²SCAN+rVV10, with Bader's analysis of the density", "program": "our DFT code", "known_error": "In our tests on over 100 crystals, our DFT code's and VASP's mean charges of an element differed by 0.01 e in the median, and by about 0.3 e at most, in perchlorates, where our DFT code's match a calculation with all the electrons."}, "notes": ["Sites are numbered by element in the order of the structure's list, and are given only where an element's atoms differ by 0.05 e or more.", "A Bader charge is not an oxidation state: in a salt it's usually smaller, and in an alloy it also counts how the atoms share the space.", "Our own script averages the atoms' charges, and gives any maximum of the density on a bond between two like atoms of a non-metal or metalloid to those atoms.", "The remaining notes are on the crystal's structure and ground state.", "r²SCAN+rVV10 can give a metal moments that are too large, or that the real one lacks, and can choose the wrong order."], "caution": "Some of these results are doubtful; see the notes after them.", "values": {"mean_charges_e": null}, "structure": {"cell": {"a": 14.477, "b": 10.159, "c": 7.391, "beta": 92.34}, "sites": [["Ba", "4i", 0.1668, 0, 0.3078], ["Ba", "4i", 0.3575, 0, 0.7336], ["Ba", "8j", 0.1102, 0.1979, 0.7675], ["Pd", "2a", 0, 0, 0], ["O", "4i", 0.1936, 0, 0.6512]], "relaxed_in": "r²SCAN+rVV10", "starting_structure": "a calculated one from the Alexandria database"}, "ground_state": {"method": "r²SCAN+rVV10", "program": "our DFT code", "energy_above_hull_meV_per_atom": 21, "magnetic_order": "ferromagnetic", "kind_of_order_is_decided_in_this_method": false}, "notes_on_the_results": {"notes": ["A run for this analysis departs from the ground state's: a moment differs by 0.73 μB. So one of the two isn't converged, or they are in different states. For that reason its figures, which follow, don't count as the crystal's values.", "Bader charges, in e, as each element's mean: Ba +0.59, Pd −1.70 and O −1.49.", "Where an element's atoms differ, their charges by site are: Ba1 +0.46, Ba2 +0.47 and Ba3 +0.70.", "The atoms' regions have mean volumes, in Å³, of: Ba 57.3, Pd 46.1 and O 19.2.", "The remaining notes are on the crystal's structure and ground state.", "The magnetic order is undecided, since no order with opposed spins was tried."]}, "run_times": {"this_property": ["Our DFT code, r²SCAN+rVV10 single point with Bader charges (11 atoms, 192 k-points, spin-polarised): 13 min on 16 vCPUs (AMD EPYC)."]}}